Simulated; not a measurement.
{"formula": "MnS", "space_group": "F-43m", "property": "Bader charges", "method": {"name": "r²SCAN, with Bader's analysis of the density", "program": "our DFT code", "known_error": "In our tests on over 100 crystals, our DFT code's and VASP's mean charges of an element differed by 0.01 e in the median, and by about 0.3 e at most, in perchlorates, where our DFT code's match a calculation with all the electrons."}, "notes": ["A Bader charge is not an oxidation state: in a salt it's usually smaller, and in an alloy it also counts how the atoms share the space.", "Our own script averages the atoms' charges, and gives any maximum of the density on a bond between two like atoms of a non-metal or metalloid to those atoms.", "The remaining notes are on the crystal's structure and ground state.", "r²SCAN can choose the wrong magnetic order, or give one to a crystal that really has none."], "caution": "The crystal's structure or ground state is in some doubt; see the notes after the results.", "values": {"mean_charges_e": {"Mn": 1.22, "S": -1.22}, "mean_basin_volumes_Å3": {"Mn": 13.8, "S": 28.7}}, "structure": {"cell": {"a": 5.541}, "sites": [["Mn", "4a", 0, 0, 0], ["S", "4c", 0.25, 0.25, 0.25]], "relaxed_in": "r²SCAN", "starting_structure": "a measured one from the Crystallography Open Database"}, "ground_state": {"method": "r²SCAN", "program": "our DFT code", "energy_above_hull_meV_per_atom": 0, "magnetic_order": "antiferromagnetic"}, "notes_on_the_results": {"notes": ["The remaining notes are on the crystal's structure and ground state.", "In its magnetic order, a distortion strains the crystal by up to 0.5%, which is averaged out in the structure that is given.", "Without a U, the gap in r²SCAN of a compound with moments on an open d shell can be several times too narrow."]}, "run_times": {"this_property": ["Our DFT code, r²SCAN single point with Bader charges (8 atoms, 256 k-points, spin-polarised): 51 s on 4 vCPUs (AMD EPYC)."]}}